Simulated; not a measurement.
{"formula": "Ag3Zn6Ga2", "space_group": "C2/m", "property": "orbital make-up of the electronic states", "method": {"name": "r²SCAN, with Löwdin's projections of the states", "program": "our DFT code", "known_error": "In our tests on 61 crystals, our DFT code and VASP agreed within 0.05 eV on a centre and 1 point on a share nine times in ten, but another choice of orbitals often changes a share by 10 to 60% of itself, and typically moves a centre by 0.1 eV, or by 0.3 for an early metal's d and 0.7 for a metal's p."}, "notes": ["Our DFT code projects the states on free atoms' orbitals, made orthogonal by Löwdin's method, and our own script averages over energy, so counts and shares are approximate.", "A shell's centre is the mean energy of the middle 80% of its filled states, over all its element's atoms, and its marks are the means around their 10% and 90% points. Its count includes its share of the bonds, so a formally empty shell has one too.", "In our tests against measurement (in arXiv:1505.05245 and arXiv:2007.11150), r²SCAN put the d states of Zn and Cd 1.6 to 3.2 eV too high.", "Energies are from the Fermi level, and states are counted down to −12 eV, or −17 for Zn 3d, Ga 4s and Ga 4p. A shell may have gaps between its marks, so its centre is a mean and needn't be a level. Weight in a distant band can pull a mark far out, and the centre too.", "Densities of states are of both spins, and are converged to about 5%, except beside narrow peaks and in dips. Those at the Fermi level are averaged over about 0.1 eV, so beside a steep edge they take in its tail."], "caution": "Some of these results are doubtful; see the notes after them.", "structure": {"cell": {"a": 12.261, "b": 2.808, "c": 10.65, "beta": 101.29}, "sites": [["Ag", "2a", 0, 0, 0], ["Ag", "4i", 0.3255, 0, 0.0945], ["Zn", "4i", 0.013, 0, 0.7423], ["Zn", "4i", 0.3307, 0, 0.3424], ["Zn", "4i", 0.3427, 0, 0.8213], ["Ga", "4i", 0.1445, 0, 0.4468]], "relaxed_in": "r²SCAN", "starting_structure": "a calculated one from the Alexandria database"}, "values": {"filled_shells": {"Ag 4d": {"electrons_per_atom": 9.9, "centre_eV": -5.4, "lower_mark_eV": -6.8, "upper_mark_eV": -4.1}, "Zn 3d": {"electrons_per_atom": 10.0, "centre_eV": -7.87, "lower_mark_eV": -8.3, "upper_mark_eV": -7.3}, "Ga 4s": {"electrons_per_atom": 1.5, "centre_eV": -5.96, "lower_mark_eV": -10.1, "upper_mark_eV": -1.5}, "Ga 4p": {"electrons_per_atom": 2.6, "centre_eV": -3.9, "lower_mark_eV": -8.6, "upper_mark_eV": -0.8}}, "states_at_the_fermi_level_per_eV_per_atom": 0.27, "mean_states_per_eV_per_atom_in_ranges_from_the_fermi_level": {"−1.5 to 0 eV": 0.27, "−0.3 to 0 eV": 0.25, "0 to 0.3 eV": 0.27, "0 to 1.5 eV": 0.29}, "shares_at_the_fermi_level_percent": {"Ga 4p": 21, "Ga 4s": 7, "Ag 4d": 4, "Zn 3d": 1, "the rest": 67}, "states_at_the_fermi_level_per_eV_per_atom_of_its_element": {"Ag 4d": 0.037, "Zn 3d": 0.007, "Ga 4s": 0.1, "Ga 4p": 0.32}}, "ground_state": {"method": "r²SCAN", "program": "our DFT code", "energy_above_hull_meV_per_atom": 97, "magnetic_order": "none"}, "notes_on_the_results": {"notes": ["Within 1.5 eV of the Fermi level the density of states, per eV and atom and averaged over about 0.1 eV, is highest (0.31) at the upper end of that range. Within 1.5 eV of the Fermi level it is lowest (0.25) at +0.25 eV.", "The rest of the states lies in shells that aren't named, such as most elements' outer s, or in no orbital, as between the atoms. At the Fermi level it is so large that the named shells are a poor description. Most metals' empty p shells aren't projected on, so their neighbours' counts and shares take in part of that weight."]}, "run_times": {"this_property": ["Our DFT code, r²SCAN single point with density of states (11 atoms, 676 k-points, 4,032-point k-mesh for the density of states): 1.8 min on 16 vCPUs (AMD EPYC)."]}}